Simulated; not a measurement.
{"material": "amorphous Ca₀.₆Ti₀.₄O₁.₄ on GaN", "family": "amorphous insulators on GaN and silicon carbide", "design": {"channel": "GaN", "host": "Ca", "guest": "Ti", "share": 0.4, "nitrogen": 0}, "what": "one periodic stack of amorphous Ca₀.₆Ti₀.₄O₁.₄ and GaN(0001), with two interfaces", "formula": "Ca28Ga120Ti19H18N120O75", "method": "Quenched from the melt with the learned potential PET-MAD, and partly relaxed in r²SCAN with the channel's inner planes held. The barriers use this stack's line-up, HSE06 edges for the channel, and dielectric-dependent PBE0 edges for the vibrating glass. The channel is two mirrored halves, whose backs are capped with hydrogen and face each other across a gap.", "check_against_measurements": {"summary": "Barriers for holes were compared with 18 photoemission values from three groups, mostly of simple oxides on GaN. A change of insulator within one group's values was 0.63 eV off, against 1.03 eV for predicting no change, but among the metal oxides alone it was hardly better than predicting no change. Barriers for electrons failed the same check (1.6 eV off, no better than no change), and oxynitrides, the interface's own dipole and the other properties are unchecked.", "properties": {"barrier for holes": {"bar": "missed, with an error in a change of 0.63 eV, where 0.5 was allowed and predicting no change gives 1.03", "least_change_taken_as_resolved": "0.65 eV"}}, "failed": {"barrier for electrons": "an error in a change of 1.63 eV, against a bar of 0.50 and 1.60 for predicting no change"}}, "known_limit": "Against 12 measured cases on GaN and SiC, ten of this method's conduction edges were within about 0.8 eV, as often high as low. MgO's was about 3 eV too low, and that of an oxide of Al and Ti 1.5 eV too high. So a change in the barrier for electrons between insulators was no better than predicting none.", "caveats": ["By our own rule, a cell is partly crystallised if its cations' strongest Bragg peak is over half a perfect crystal's. Glassy ones have 0.15 to 0.4 of it, and some lie between.", "The hybrid's gaps of these glasses can miss those of real films by about 2 eV either way. Silica's is 9.9 eV against a measured 8.9 (Afanas'ev and Stesmans, 2000), and MgO's barriers on GaN are 2.3 eV for holes and 0.1 for electrons, against a measured 1.2 and 2.8 (Supardan and colleagues, 2019)."], "quench_ps": 13.8, "partly_crystallised": false, "strongest_bragg_peak_of_the_cations": 0.199, "barriers_ev": {"electrons": 1.817, "holes": 0.987}, "r2scan_gap_at_one_k_point_ev": 2.345, "largest_force_left_ev_angstrom": 0.055, "structure_from_learned_potential": {"lattice_angstrom": [[9.567, 5.524, 0.0], [-9.567, 5.524, 0.0], [0.0, 0.0, 49.419]], "sites_fractional": [["Ga", 0.9928, 0.4922, 0.5689], ["Ga", 0.1666, 0.8284, 0.5697], ["Ga", 0.0012, 0.0017, 0.5671], ["Ga", 0.166, 0.3296, 0.5699], ["Ga", 0.3313, 0.6619, 0.5669], ["Ga", 0.332, 0.1646, 0.5683], ["Ga", 0.4964, 0.4974, 0.5654], ["Ga", 0.6679, 0.83, 0.5697], ["Ga", 0.5015, 0.9981, 0.5602], ["Ga", 0.6648, 0.3247, 0.5685], ["Ga", 0.8324, 0.6577, 0.569], ["Ga", 0.8313, 0.1619, 0.5691], ["N", 0.1625, 0.6607, 0.5556], ["N", 0.333, 0.9979, 0.5551], ["N", 0.1691, 0.1674, 0.5545], ["N", 0.3276, 0.4945, 0.5539], ["N", 0.5009, 0.8299, 0.5547], ["N", 0.4994, 0.3293, 0.5552], ["N", 0.6688, 0.6651, 0.5553], ["N", 0.83, 0.9956, 0.5552], ["N", 0.6683, 0.1632, 0.5534], ["N", 0.8288, 0.492, 0.5547], ["N", 0.9993, 0.8298, 0.5559], ["N", 0.9989, 0.3281, 0.5561], ["Ga", 0.1654, 0.6656, 0.5158], ["Ga", 0.3311, 0.9998, 0.5147], ["Ga", 0.1671, 0.1677, 0.5153], ["Ga", 0.3316, 0.4982, 0.5149], ["Ga", 0.5006, 0.831, 0.5145], ["Ga", 0.5002, 0.3325, 0.5155], ["Ga", 0.668, 0.6671, 0.5156], ["Ga", 0.8326, 0.9995, 0.5157], ["Ga", 0.6692, 0.1685, 0.5141], ["Ga", 0.833, 0.4993, 0.5154], ["Ga", 0.9995, 0.8325, 0.516], ["Ga", 0.0005, 0.3329, 0.5161], ["N", 0.0, 0.5, 0.5022], ["N", 0.1667, 0.8333, 0.5022], ["N", 0.0, 0.0, 0.5022], ["N", 0.1667, 0.3333, 0.5022], ["N", 0.3333, 0.6667, 0.5022], ["N", 0.3333, 0.1667, 0.5022], ["N", 0.5, 0.5, 0.5022], ["N", 0.6667, 0.8333, 0.5022], ["N", 0.5, 0.0, 0.5022], ["N", 0.6667, 0.3333, 0.5022], ["N", 0.8333, 0.6667, 0.5022], ["N", 0.8333, 0.1667, 0.5022], ["Ga", 0.0, 0.5, 0.4626], ["Ga", 0.1667, 0.8333, 0.4626], ["Ga", 0.0, 0.0, 0.4626], ["Ga", 0.1667, 0.3333, 0.4626], ["Ga", 0.3333, 0.6667, 0.4626], ["Ga", 0.3333, 0.1667, 0.4626], ["Ga", 0.5, 0.5, 0.4626], ["Ga", 0.6667, 0.8333, 0.4626], ["Ga", 0.5, 0.0, 0.4626], ["Ga", 0.6667, 0.3333, 0.4626], ["Ga", 0.8333, 0.6667, 0.4626], ["Ga", 0.8333, 0.1667, 0.4626], ["N", 0.1667, 0.6667, 0.4497], ["N", 0.3333, 1.0, 0.4497], ["N", 0.1667, 0.1667, 0.4497], ["N", 0.3333, 0.5, 0.4497], ["N", 0.5, 0.8333, 0.4497], ["N", 0.5, 0.3333, 0.4497], ["N", 0.6667, 0.6667, 0.4497], ["N", 0.8333, 1.0, 0.4497], ["N", 0.6667, 0.1667, 0.4497], ["N", 0.8333, 0.5, 0.4497], ["N", 0.0, 0.8333, 0.4497], ["N", 1.0, 0.3333, 0.4497], ["Ga", 0.1667, 0.6667, 0.4101], ["Ga", 0.3333, 1.0, 0.4101], ["Ga", 0.1667, 0.1667, 0.4101], ["Ga", 0.3333, 0.5, 0.4101], ["Ga", 0.5, 0.8333, 0.4101], ["Ga", 0.5, 0.3333, 0.4101], ["Ga", 0.6667, 0.6667, 0.4101], ["Ga", 0.8333, 1.0, 0.4101], ["Ga", 0.6667, 0.1667, 0.4101], ["Ga", 0.8333, 0.5, 0.4101], ["Ga", 0.0, 0.8333, 0.4101], ["Ga", 1.0, 0.3333, 0.4101], ["N", 0.0, 0.5, 0.3971], ["N", 0.1667, 0.8333, 0.3971], ["N", 0.0, 0.0, 0.3971], ["N", 0.1667, 0.3333, 0.3971], ["N", 0.3333, 0.6667, 0.3971], ["N", 0.3333, 0.1667, 0.3971], ["N", 0.5, 0.5, 0.3971], ["N", 0.6667, 0.8333, 0.3971], ["N", 0.5, 0.0, 0.3971], ["N", 0.6667, 0.3333, 0.3971], ["N", 0.8333, 0.6667, 0.3971], ["N", 0.8333, 0.1667, 0.3971], ["Ga", 0.0, 0.5, 0.3575], ["Ga", 0.1667, 0.8333, 0.3575], ["Ga", 0.0, 0.0, 0.3575], ["Ga", 0.1667, 0.3333, 0.3575], ["Ga", 0.3333, 0.6667, 0.3575], ["Ga", 0.3333, 0.1667, 0.3575], ["Ga", 0.5, 0.5, 0.3575], ["Ga", 0.6667, 0.8333, 0.3575], ["Ga", 0.5, 0.0, 0.3575], ["Ga", 0.6667, 0.3333, 0.3575], ["Ga", 0.8333, 0.6667, 0.3575], ["Ga", 0.8333, 0.1667, 0.3575], ["N", 0.1667, 0.6667, 0.3446], ["N", 0.3333, 1.0, 0.3446], ["N", 0.1667, 0.1667, 0.3446], ["N", 0.3333, 0.5, 0.3446], ["N", 0.5, 0.8333, 0.3446], ["N", 0.5, 0.3333, 0.3446], ["N", 0.6667, 0.6667, 0.3446], ["N", 0.8333, 1.0, 0.3446], ["N", 0.6667, 0.1667, 0.3446], ["N", 0.8333, 0.5, 0.3446], ["N", 0.0, 0.8333, 0.3446], ["N", 1.0, 0.3333, 0.3446], ["H", 0.3333, 1.0, 0.3239], ["H", 0.1667, 0.1667, 0.3239], ["H", 0.3333, 0.5, 0.3239], ["H", 0.5, 0.8333, 0.3239], ["H", 0.6667, 0.6667, 0.3239], ["H", 0.6667, 0.1667, 0.3239], ["H", 0.8333, 0.5, 0.3239], ["H", 0.0, 0.8333, 0.3239], ["H", 1.0, 0.3333, 0.3239], ["Ga", 0.0005, 0.5032, 0.9977], ["Ga", 0.1681, 0.836, 0.9993], ["Ga", 0.0009, 0.0015, 0.001], ["Ga", 0.1697, 0.3389, 0.9989], ["Ga", 0.337, 0.6698, 0.0012], ["Ga", 0.3319, 0.1667, 0.9991], ["Ga", 0.4986, 0.5012, 0.9995], ["Ga", 0.6707, 0.8416, 0.9998], ["Ga", 0.5034, 0.0045, 0.9977], ["Ga", 0.6641, 0.3383, 0.9997], ["Ga", 0.8344, 0.669, 0.0068], ["Ga", 0.8419, 0.1735, 0.9993], ["N", 0.1684, 0.6694, 0.0122], ["N", 0.3356, 0.0025, 0.0124], ["N", 0.1669, 0.1691, 0.0128], ["N", 0.3372, 0.5043, 0.0136], ["N", 0.5044, 0.8397, 0.0131], ["N", 0.4962, 0.3348, 0.0126], ["N", 0.6669, 0.6701, 0.0126], ["N", 0.8355, 0.0032, 0.0131], ["N", 0.6706, 0.1727, 0.0117], ["N", 0.8328, 0.5013, 0.0133], ["N", 0.0018, 0.8345, 0.014], ["N", 0.004, 0.3404, 0.013], ["Ga", 0.1665, 0.6666, 0.0519], ["Ga", 0.3344, 0.0007, 0.0519], ["Ga", 0.1675, 0.1679, 0.0522], ["Ga", 0.3333, 0.5001, 0.0526], ["Ga", 0.5005, 0.8348, 0.0523], ["Ga", 0.4991, 0.3331, 0.0522], ["Ga", 0.6647, 0.667, 0.053], ["Ga", 0.8335, 0.0008, 0.0525], ["Ga", 0.6671, 0.1668, 0.0515], ["Ga", 0.8337, 0.4981, 0.0531], ["Ga", 0.0022, 0.835, 0.0536], ["Ga", 0.0009, 0.3343, 0.052], ["N", 0.0, 0.5, 0.0655], ["N", 0.1667, 0.8333, 0.0655], ["N", 0.0, 0.0, 0.0655], ["N", 0.1667, 0.3333, 0.0655], ["N", 0.3333, 0.6667, 0.0655], ["N", 0.3333, 0.1667, 0.0655], ["N", 0.5, 0.5, 0.0655], ["N", 0.6667, 0.8333, 0.0655], ["N", 0.5, 0.0, 0.0655], ["N", 0.6667, 0.3333, 0.0655], ["N", 0.8333, 0.6667, 0.0655], ["N", 0.8333, 0.1667, 0.0655], ["Ga", 0.0, 0.5, 0.1051], ["Ga", 0.1667, 0.8333, 0.1051], ["Ga", 0.0, 0.0, 0.1051], ["Ga", 0.1667, 0.3333, 0.1051], ["Ga", 0.3333, 0.6667, 0.1051], ["Ga", 0.3333, 0.1667, 0.1051], ["Ga", 0.5, 0.5, 0.1051], ["Ga", 0.6667, 0.8333, 0.1051], ["Ga", 0.5, 0.0, 0.1051], ["Ga", 0.6667, 0.3333, 0.1051], ["Ga", 0.8333, 0.6667, 0.1051], ["Ga", 0.8333, 0.1667, 0.1051], ["N", 0.1667, 0.6667, 0.1181], ["N", 0.3333, 1.0, 0.1181], ["N", 0.1667, 0.1667, 0.1181], ["N", 0.3333, 0.5, 0.1181], ["N", 0.5, 0.8333, 0.1181], ["N", 0.5, 0.3333, 0.1181], ["N", 0.6667, 0.6667, 0.1181], ["N", 0.8333, 1.0, 0.1181], ["N", 0.6667, 0.1667, 0.1181], ["N", 0.8333, 0.5, 0.1181], ["N", 0.0, 0.8333, 0.1181], ["N", 1.0, 0.3333, 0.1181], ["Ga", 0.1667, 0.6667, 0.1577], ["Ga", 0.3333, 1.0, 0.1577], ["Ga", 0.1667, 0.1667, 0.1577], ["Ga", 0.3333, 0.5, 0.1577], ["Ga", 0.5, 0.8333, 0.1577], ["Ga", 0.5, 0.3333, 0.1577], ["Ga", 0.6667, 0.6667, 0.1577], ["Ga", 0.8333, 1.0, 0.1577], ["Ga", 0.6667, 0.1667, 0.1577], ["Ga", 0.8333, 0.5, 0.1577], ["Ga", 0.0, 0.8333, 0.1577], ["Ga", 1.0, 0.3333, 0.1577], ["N", 0.0, 0.5, 0.1706], ["N", 0.1667, 0.8333, 0.1706], ["N", 0.0, 0.0, 0.1706], ["N", 0.1667, 0.3333, 0.1706], ["N", 0.3333, 0.6667, 0.1706], ["N", 0.3333, 0.1667, 0.1706], ["N", 0.5, 0.5, 0.1706], ["N", 0.6667, 0.8333, 0.1706], ["N", 0.5, 0.0, 0.1706], ["N", 0.6667, 0.3333, 0.1706], ["N", 0.8333, 0.6667, 0.1706], ["N", 0.8333, 0.1667, 0.1706], ["Ga", 0.0, 0.5, 0.2102], ["Ga", 0.1667, 0.8333, 0.2102], ["Ga", 0.0, 0.0, 0.2102], ["Ga", 0.1667, 0.3333, 0.2102], ["Ga", 0.3333, 0.6667, 0.2102], ["Ga", 0.3333, 0.1667, 0.2102], ["Ga", 0.5, 0.5, 0.2102], ["Ga", 0.6667, 0.8333, 0.2102], ["Ga", 0.5, 0.0, 0.2102], ["Ga", 0.6667, 0.3333, 0.2102], ["Ga", 0.8333, 0.6667, 0.2102], ["Ga", 0.8333, 0.1667, 0.2102], ["N", 0.1667, 0.6667, 0.2232], ["N", 0.3333, 1.0, 0.2232], ["N", 0.1667, 0.1667, 0.2232], ["N", 0.3333, 0.5, 0.2232], ["N", 0.5, 0.8333, 0.2232], ["N", 0.5, 0.3333, 0.2232], ["N", 0.6667, 0.6667, 0.2232], ["N", 0.8333, 1.0, 0.2232], ["N", 0.6667, 0.1667, 0.2232], ["N", 0.8333, 0.5, 0.2232], ["N", 0.0, 0.8333, 0.2232], ["N", 1.0, 0.3333, 0.2232], ["H", 0.3333, 1.0, 0.2438], ["H", 0.1667, 0.1667, 0.2438], ["H", 0.3333, 0.5, 0.2438], ["H", 0.5, 0.8333, 0.2438], ["H", 0.6667, 0.6667, 0.2438], ["H", 0.6667, 0.1667, 0.2438], ["H", 0.8333, 0.5, 0.2438], ["H", 0.0, 0.8333, 0.2438], ["H", 1.0, 0.3333, 0.2438], ["Ti", 0.2204, 0.2902, 0.7355], ["O", 0.3337, 0.2827, 0.6536], ["O", 0.3101, 0.1547, 0.9613], ["O", 0.8915, 0.3494, 0.7237], ["Ti", 0.1963, 0.1907, 0.6268], ["O", 0.014, 0.0857, 0.7394], ["O", 0.117, 0.9086, 0.7176], ["O", 0.7902, 0.6461, 0.9317], ["O", 0.8632, 0.1975, 0.9073], ["O", 0.3021, 0.6738, 0.8614], ["Ti", 0.8001, 0.2872, 0.8842], ["Ca", 0.5214, 0.8684, 0.6717], ["O", 0.7168, 0.6035, 0.7903], ["O", 0.1645, 0.0076, 0.7837], ["Ca", 0.693, 0.196, 0.9439], ["O", 0.0874, 0.0074, 0.8448], ["Ca", 0.2203, 0.1006, 0.6882], ["O", 0.6467, 0.282, 0.6043], ["Ca", 0.1721, 0.5212, 0.6302], ["O", 0.5096, 0.0097, 0.9608], ["O", 0.3957, 0.641, 0.6539], ["O", 0.0368, 0.7456, 0.8131], ["O", 0.6441, 0.3517, 0.9631], ["Ca", 0.7377, 0.258, 0.7601], ["O", 0.9609, 0.705, 0.8825], ["Ca", 0.8697, 0.017, 0.9354], ["O", 0.8369, 0.1879, 0.6597], ["O", 0.4776, 0.0008, 0.7565], ["O", 0.885, 0.7044, 0.659], ["O", 0.1932, 0.3642, 0.9632], ["Ca", 0.0073, 0.8496, 0.6241], ["O", 0.746, 0.3876, 0.6511], ["Ca", 0.4234, 0.9207, 0.8484], ["O", 0.6045, 0.938, 0.8244], ["Ti", 0.0776, 0.89, 0.8806], ["Ca", 0.7185, 0.3952, 0.7002], ["O", 0.1735, 0.6534, 0.7292], ["O", 0.167, 0.3229, 0.6086], ["O", 0.9299, 0.9329, 0.8868], ["Ca", 0.7461, 0.6927, 0.8875], ["O", 0.9689, 0.4696, 0.6062], ["O", 0.8999, 0.5915, 0.7145], ["O", 0.9169, 0.521, 0.7703], ["Ca", 0.0066, 0.6724, 0.9308], ["O", 0.6579, 0.1609, 0.8602], ["O", 0.6527, 0.8131, 0.6077], ["Ca", 0.0498, 0.2, 0.8829], ["O", 0.7463, 0.3722, 0.9109], ["O", 0.7995, 0.2103, 0.8008], ["O", 0.0137, 0.0296, 0.6034], ["Ca", 0.9152, 0.1731, 0.7053], ["O", 0.7562, 0.0637, 0.7447], ["Ca", 0.0742, 0.6331, 0.8528], ["O", 0.9452, 0.4063, 0.8663], ["O", 0.7458, 0.7758, 0.8465], ["Ti", 0.8978, 0.666, 0.7854], ["O", 0.5112, 0.5254, 0.9615], ["Ti", 0.7233, 0.6901, 0.672], ["Ti", 0.5008, 0.6525, 0.6222], ["Ca", 0.3201, 0.8969, 0.7212], ["O", 0.0463, 0.5958, 0.6522], ["O", 0.1648, 0.2834, 0.7005], ["O", 0.3229, 0.1604, 0.6064], ["O", 0.3743, 0.6907, 0.964], ["Ti", 0.299, 0.6022, 0.8941], ["Ti", 0.1724, 0.9408, 0.8187], ["Ca", 0.0677, 0.7389, 0.6859], ["O", 0.3535, 0.6605, 0.6034], ["O", 0.2772, 0.1564, 0.7383], ["O", 0.8473, 0.6374, 0.606], ["O", 0.5914, 0.5819, 0.6476], ["Ca", 0.4066, 0.1439, 0.7725], ["O", 0.4917, 0.8416, 0.7157], ["Ca", 0.0487, 0.3871, 0.9374], ["Ti", 0.1553, 0.021, 0.944], ["Ti", 0.7373, 0.1115, 0.8312], ["O", 0.5385, 0.4487, 0.9095], ["O", 0.6018, 0.329, 0.7432], ["O", 0.1835, 0.8398, 0.606], ["Ti", 0.5175, 0.6851, 0.9478], ["O", 0.5335, 0.7554, 0.7669], ["Ca", 0.8471, 0.0132, 0.635], ["O", 0.1488, 0.3545, 0.7617], ["Ca", 0.3979, 0.4739, 0.6837], ["O", 0.1867, 0.6399, 0.9142], ["Ca", 0.3258, 0.3411, 0.9328], ["O", 0.0819, 0.0533, 0.6514], ["O", 0.1596, 0.8479, 0.9625], ["O", 0.3566, 0.0207, 0.8158], ["Ca", 0.6551, 0.7698, 0.8047], ["O", 0.3876, 0.4608, 0.7316], ["Ti", 0.0791, 0.9718, 0.7482], ["O", 0.2179, 0.4142, 0.8993], ["O", 0.7258, 0.856, 0.6708], ["Ca", 0.5387, 0.373, 0.628], ["Ca", 0.3507, 0.9894, 0.6325], ["O", 0.8742, 0.9614, 0.806], ["O", 0.2977, 0.9341, 0.6761], ["Ca", 0.6153, 0.5357, 0.7456], ["Ti", 0.8915, 0.9486, 0.8418], ["O", 0.9815, 0.5111, 0.9617], ["Ti", 0.6664, 0.4637, 0.9322], ["O", 0.6733, 0.8355, 0.9614], ["O", 0.1735, 0.9198, 0.9133], ["O", 0.9348, 0.7947, 0.7599], ["Ti", 0.7285, 0.2059, 0.6332], ["O", 0.5693, 0.0504, 0.6416], ["O", 0.4813, 0.7022, 0.9121], ["O", 0.9966, 0.9703, 0.9643], ["O", 0.4796, 0.5015, 0.6022], ["O", 0.2021, 0.8716, 0.8569], ["Ca", 0.9458, 0.1493, 0.7779], ["Ca", 0.3149, 0.5923, 0.7518], ["Ti", 0.5788, 0.9169, 0.7475], ["O", 0.8812, 0.1084, 0.8506], ["O", 0.8619, 0.1762, 0.9627], ["O", 0.1223, 0.1333, 0.9216], ["Ti", 0.8925, 0.5369, 0.6324], ["Ca", 0.3303, 0.8448, 0.9389], ["O", 0.6381, 0.5642, 0.6994], ["Ti", 0.9864, 0.5315, 0.7354], ["O", 0.8011, 0.1445, 0.6056]]}, "structure_after_r2scan": {"lattice_angstrom": [[9.567, 5.524, 0.0], [-9.567, 5.524, 0.0], [0.0, 0.0, 49.419]], "sites_fractional": [["Ga", 0.992, 0.4928, 0.5693], ["Ga", 0.166, 0.8284, 0.5697], ["Ga", 0.0007, 0.0023, 0.5669], ["Ga", 0.1653, 0.3303, 0.5697], ["Ga", 0.3309, 0.662, 0.5669], ["Ga", 0.3312, 0.1652, 0.5683], ["Ga", 0.4962, 0.498, 0.5655], ["Ga", 0.6671, 0.83, 0.5695], ["Ga", 0.5015, 0.9987, 0.5607], ["Ga", 0.664, 0.325, 0.5686], ["Ga", 0.8319, 0.658, 0.5691], ["Ga", 0.8308, 0.1623, 0.5693], ["N", 0.162, 0.6608, 0.5557], ["N", 0.3326, 0.9984, 0.5551], ["N", 0.1688, 0.1683, 0.5544], ["N", 0.3275, 0.4948, 0.5538], ["N", 0.5006, 0.8303, 0.5547], ["N", 0.4989, 0.3298, 0.5551], ["N", 0.6684, 0.6655, 0.5553], ["N", 0.8294, 0.9962, 0.5552], ["N", 0.6684, 0.1637, 0.5535], ["N", 0.8286, 0.4923, 0.5548], ["N", 0.9989, 0.8302, 0.5559], ["N", 0.9981, 0.3288, 0.5562], ["Ga", 0.1652, 0.6655, 0.516], ["Ga", 0.3311, 0.9998, 0.5149], ["Ga", 0.1671, 0.1679, 0.5153], ["Ga", 0.3315, 0.4982, 0.515], ["Ga", 0.5006, 0.8313, 0.5146], ["Ga", 0.5001, 0.3326, 0.5156], ["Ga", 0.6681, 0.6672, 0.5157], ["Ga", 0.8325, 0.9996, 0.5158], ["Ga", 0.6692, 0.1685, 0.5144], ["Ga", 0.8331, 0.4994, 0.5156], ["Ga", 0.9994, 0.8325, 0.5161], ["Ga", 0.0004, 0.3331, 0.5162], ["N", 0.0, 0.5, 0.5022], ["N", 0.1667, 0.8333, 0.5022], ["N", 0.0, 0.0, 0.5022], ["N", 0.1667, 0.3333, 0.5022], ["N", 0.3333, 0.6667, 0.5022], ["N", 0.3333, 0.1667, 0.5022], ["N", 0.5, 0.5, 0.5022], ["N", 0.6667, 0.8333, 0.5022], ["N", 0.5, 0.0, 0.5022], ["N", 0.6667, 0.3333, 0.5022], ["N", 0.8333, 0.6667, 0.5022], ["N", 0.8333, 0.1667, 0.5022], ["Ga", 0.0, 0.5, 0.4626], ["Ga", 0.1667, 0.8333, 0.4626], ["Ga", 0.0, 0.0, 0.4626], ["Ga", 0.1667, 0.3333, 0.4626], ["Ga", 0.3333, 0.6667, 0.4626], ["Ga", 0.3333, 0.1667, 0.4626], ["Ga", 0.5, 0.5, 0.4626], ["Ga", 0.6667, 0.8333, 0.4626], ["Ga", 0.5, 0.0, 0.4626], ["Ga", 0.6667, 0.3333, 0.4626], ["Ga", 0.8333, 0.6667, 0.4626], ["Ga", 0.8333, 0.1667, 0.4626], ["N", 0.1667, 0.6667, 0.4497], ["N", 0.3333, 1.0, 0.4497], ["N", 0.1667, 0.1667, 0.4497], ["N", 0.3333, 0.5, 0.4497], ["N", 0.5, 0.8333, 0.4497], ["N", 0.5, 0.3333, 0.4497], ["N", 0.6667, 0.6667, 0.4497], ["N", 0.8333, 1.0, 0.4497], ["N", 0.6667, 0.1667, 0.4497], ["N", 0.8333, 0.5, 0.4497], ["N", 0.0, 0.8333, 0.4497], ["N", 1.0, 0.3333, 0.4497], ["Ga", 0.1667, 0.6667, 0.4101], ["Ga", 0.3333, 1.0, 0.4101], ["Ga", 0.1667, 0.1667, 0.4101], ["Ga", 0.3333, 0.5, 0.4101], ["Ga", 0.5, 0.8333, 0.4101], ["Ga", 0.5, 0.3333, 0.4101], ["Ga", 0.6667, 0.6667, 0.4101], ["Ga", 0.8333, 1.0, 0.4101], ["Ga", 0.6667, 0.1667, 0.4101], ["Ga", 0.8333, 0.5, 0.4101], ["Ga", 0.0, 0.8333, 0.4101], ["Ga", 1.0, 0.3333, 0.4101], ["N", 0.0, 0.5, 0.3971], ["N", 0.1667, 0.8333, 0.3971], ["N", 0.0, 0.0, 0.3971], ["N", 0.1667, 0.3333, 0.3971], ["N", 0.3333, 0.6667, 0.3971], ["N", 0.3333, 0.1667, 0.3971], ["N", 0.5, 0.5, 0.3971], ["N", 0.6667, 0.8333, 0.3971], ["N", 0.5, 0.0, 0.3971], ["N", 0.6667, 0.3333, 0.3971], ["N", 0.8333, 0.6667, 0.3971], ["N", 0.8333, 0.1667, 0.3971], ["Ga", 0.0, 0.5, 0.3575], ["Ga", 0.1667, 0.8333, 0.3575], ["Ga", 0.0, 0.0, 0.3575], ["Ga", 0.1667, 0.3333, 0.3575], ["Ga", 0.3333, 0.6667, 0.3575], ["Ga", 0.3333, 0.1667, 0.3575], ["Ga", 0.5, 0.5, 0.3575], ["Ga", 0.6667, 0.8333, 0.3575], ["Ga", 0.5, 0.0, 0.3575], ["Ga", 0.6667, 0.3333, 0.3575], ["Ga", 0.8333, 0.6667, 0.3575], ["Ga", 0.8333, 0.1667, 0.3575], ["N", 0.1667, 0.6667, 0.3446], ["N", 0.3333, 1.0, 0.3446], ["N", 0.1667, 0.1667, 0.3446], ["N", 0.3333, 0.5, 0.3446], ["N", 0.5, 0.8333, 0.3446], ["N", 0.5, 0.3333, 0.3446], ["N", 0.6667, 0.6667, 0.3446], ["N", 0.8333, 1.0, 0.3446], ["N", 0.6667, 0.1667, 0.3446], ["N", 0.8333, 0.5, 0.3446], ["N", 0.0, 0.8333, 0.3446], ["N", 1.0, 0.3333, 0.3446], ["H", 0.3333, 1.0, 0.3239], ["H", 0.1667, 0.1667, 0.3239], ["H", 0.3333, 0.5, 0.3239], ["H", 0.5, 0.8333, 0.3239], ["H", 0.6667, 0.6667, 0.3239], ["H", 0.6667, 0.1667, 0.3239], ["H", 0.8333, 0.5, 0.3239], ["H", 0.0, 0.8333, 0.3239], ["H", 1.0, 0.3333, 0.3239], ["Ga", 0.0001, 0.5034, 0.9978], ["Ga", 0.1683, 0.8365, 0.9993], ["Ga", 0.0009, 0.0017, 0.0009], ["Ga", 0.1696, 0.3391, 0.9987], ["Ga", 0.3369, 0.6701, 0.0012], ["Ga", 0.3317, 0.167, 0.9989], ["Ga", 0.4984, 0.5014, 0.9995], ["Ga", 0.6703, 0.8412, 0.9996], ["Ga", 0.5031, 0.0045, 0.9977], ["Ga", 0.6637, 0.3382, 0.9996], ["Ga", 0.8344, 0.6693, 0.0062], ["Ga", 0.8419, 0.1735, 0.9992], ["N", 0.1684, 0.6698, 0.0122], ["N", 0.3358, 0.0032, 0.0123], ["N", 0.1669, 0.1691, 0.0127], ["N", 0.337, 0.5045, 0.0135], ["N", 0.5046, 0.8397, 0.013], ["N", 0.4961, 0.335, 0.0125], ["N", 0.6668, 0.6703, 0.0125], ["N", 0.8354, 0.0029, 0.013], ["N", 0.6705, 0.1728, 0.0116], ["N", 0.8323, 0.5015, 0.0132], ["N", 0.0019, 0.8349, 0.0138], ["N", 0.0041, 0.3406, 0.0129], ["Ga", 0.1665, 0.6667, 0.0519], ["Ga", 0.3345, 0.0008, 0.0518], ["Ga", 0.1674, 0.168, 0.0521], ["Ga", 0.3331, 0.5, 0.0525], ["Ga", 0.5006, 0.8349, 0.0522], ["Ga", 0.4989, 0.3331, 0.0521], ["Ga", 0.6648, 0.6671, 0.0529], ["Ga", 0.8335, 0.0008, 0.0524], ["Ga", 0.667, 0.1668, 0.0515], ["Ga", 0.8336, 0.4983, 0.0529], ["Ga", 0.0021, 0.835, 0.0534], ["Ga", 0.001, 0.3344, 0.0519], ["N", 0.0, 0.5, 0.0655], ["N", 0.1667, 0.8333, 0.0655], ["N", 0.0, 0.0, 0.0655], ["N", 0.1667, 0.3333, 0.0655], ["N", 0.3333, 0.6667, 0.0655], ["N", 0.3333, 0.1667, 0.0655], ["N", 0.5, 0.5, 0.0655], ["N", 0.6667, 0.8333, 0.0655], ["N", 0.5, 0.0, 0.0655], ["N", 0.6667, 0.3333, 0.0655], ["N", 0.8333, 0.6667, 0.0655], ["N", 0.8333, 0.1667, 0.0655], ["Ga", 0.0, 0.5, 0.1051], ["Ga", 0.1667, 0.8333, 0.1051], ["Ga", 0.0, 0.0, 0.1051], ["Ga", 0.1667, 0.3333, 0.1051], ["Ga", 0.3333, 0.6667, 0.1051], ["Ga", 0.3333, 0.1667, 0.1051], ["Ga", 0.5, 0.5, 0.1051], ["Ga", 0.6667, 0.8333, 0.1051], ["Ga", 0.5, 0.0, 0.1051], ["Ga", 0.6667, 0.3333, 0.1051], ["Ga", 0.8333, 0.6667, 0.1051], ["Ga", 0.8333, 0.1667, 0.1051], ["N", 0.1667, 0.6667, 0.1181], ["N", 0.3333, 1.0, 0.1181], ["N", 0.1667, 0.1667, 0.1181], ["N", 0.3333, 0.5, 0.1181], ["N", 0.5, 0.8333, 0.1181], ["N", 0.5, 0.3333, 0.1181], ["N", 0.6667, 0.6667, 0.1181], ["N", 0.8333, 1.0, 0.1181], ["N", 0.6667, 0.1667, 0.1181], ["N", 0.8333, 0.5, 0.1181], ["N", 0.0, 0.8333, 0.1181], ["N", 1.0, 0.3333, 0.1181], ["Ga", 0.1667, 0.6667, 0.1577], ["Ga", 0.3333, 1.0, 0.1577], ["Ga", 0.1667, 0.1667, 0.1577], ["Ga", 0.3333, 0.5, 0.1577], ["Ga", 0.5, 0.8333, 0.1577], ["Ga", 0.5, 0.3333, 0.1577], ["Ga", 0.6667, 0.6667, 0.1577], ["Ga", 0.8333, 1.0, 0.1577], ["Ga", 0.6667, 0.1667, 0.1577], ["Ga", 0.8333, 0.5, 0.1577], ["Ga", 0.0, 0.8333, 0.1577], ["Ga", 1.0, 0.3333, 0.1577], ["N", 0.0, 0.5, 0.1706], ["N", 0.1667, 0.8333, 0.1706], ["N", 0.0, 0.0, 0.1706], ["N", 0.1667, 0.3333, 0.1706], ["N", 0.3333, 0.6667, 0.1706], ["N", 0.3333, 0.1667, 0.1706], ["N", 0.5, 0.5, 0.1706], ["N", 0.6667, 0.8333, 0.1706], ["N", 0.5, 0.0, 0.1706], ["N", 0.6667, 0.3333, 0.1706], ["N", 0.8333, 0.6667, 0.1706], ["N", 0.8333, 0.1667, 0.1706], ["Ga", 0.0, 0.5, 0.2102], ["Ga", 0.1667, 0.8333, 0.2102], ["Ga", 0.0, 0.0, 0.2102], ["Ga", 0.1667, 0.3333, 0.2102], ["Ga", 0.3333, 0.6667, 0.2102], ["Ga", 0.3333, 0.1667, 0.2102], ["Ga", 0.5, 0.5, 0.2102], ["Ga", 0.6667, 0.8333, 0.2102], ["Ga", 0.5, 0.0, 0.2102], ["Ga", 0.6667, 0.3333, 0.2102], ["Ga", 0.8333, 0.6667, 0.2102], ["Ga", 0.8333, 0.1667, 0.2102], ["N", 0.1667, 0.6667, 0.2232], ["N", 0.3333, 1.0, 0.2232], ["N", 0.1667, 0.1667, 0.2232], ["N", 0.3333, 0.5, 0.2232], ["N", 0.5, 0.8333, 0.2232], ["N", 0.5, 0.3333, 0.2232], ["N", 0.6667, 0.6667, 0.2232], ["N", 0.8333, 1.0, 0.2232], ["N", 0.6667, 0.1667, 0.2232], ["N", 0.8333, 0.5, 0.2232], ["N", 0.0, 0.8333, 0.2232], ["N", 1.0, 0.3333, 0.2232], ["H", 0.3333, 1.0, 0.2438], ["H", 0.1667, 0.1667, 0.2438], ["H", 0.3333, 0.5, 0.2438], ["H", 0.5, 0.8333, 0.2438], ["H", 0.6667, 0.6667, 0.2438], ["H", 0.6667, 0.1667, 0.2438], ["H", 0.8333, 0.5, 0.2438], ["H", 0.0, 0.8333, 0.2438], ["H", 1.0, 0.3333, 0.2438], ["Ti", 0.215, 0.2994, 0.7353], ["O", 0.3291, 0.2846, 0.6533], ["O", 0.3092, 0.1556, 0.9611], ["O", 0.8878, 0.3597, 0.7234], ["Ti", 0.1928, 0.1924, 0.6265], ["O", 0.0092, 0.0928, 0.7388], ["O", 0.1185, 0.9168, 0.7181], ["O", 0.7893, 0.6438, 0.9319], ["O", 0.8632, 0.1985, 0.9075], ["O", 0.2983, 0.6765, 0.8615], ["Ti", 0.8002, 0.2866, 0.8841], ["Ca", 0.5301, 0.8741, 0.6708], ["O", 0.7145, 0.6134, 0.7895], ["O", 0.1568, 0.022, 0.7845], ["Ca", 0.6928, 0.1946, 0.9438], ["O", 0.0816, 0.0152, 0.8457], ["Ca", 0.2113, 0.1052, 0.688], ["O", 0.6433, 0.2813, 0.6043], ["Ca", 0.1732, 0.5261, 0.6305], ["O", 0.5093, 0.0093, 0.9608], ["O", 0.3971, 0.6455, 0.6539], ["O", 0.0314, 0.755, 0.8127], ["O", 0.6439, 0.3502, 0.9629], ["Ca", 0.7467, 0.2795, 0.7622], ["O", 0.9561, 0.7051, 0.8823], ["Ca", 0.8691, 0.0164, 0.9351], ["O", 0.8302, 0.1836, 0.6603], ["O", 0.4636, 0.0002, 0.7566], ["O", 0.8831, 0.7005, 0.6584], ["O", 0.1905, 0.3624, 0.9629], ["Ca", 0.0062, 0.8507, 0.6241], ["O", 0.7445, 0.3868, 0.6513], ["Ca", 0.4165, 0.9258, 0.8481], ["O", 0.5949, 0.9405, 0.8242], ["Ti", 0.0718, 0.8904, 0.8809], ["Ca", 0.7162, 0.3989, 0.7012], ["O", 0.173, 0.6614, 0.7271], ["O", 0.1655, 0.3257, 0.6082], ["O", 0.921, 0.929, 0.8872], ["Ca", 0.7376, 0.6878, 0.8877], ["O", 0.9699, 0.4739, 0.6066], ["O", 0.8977, 0.6008, 0.7139], ["O", 0.9202, 0.5348, 0.7696], ["Ca", 0.0061, 0.6724, 0.9309], ["O", 0.6552, 0.1642, 0.8601], ["O", 0.6521, 0.8139, 0.6075], ["Ca", 0.0516, 0.2011, 0.8827], ["O", 0.7445, 0.3707, 0.9106], ["O", 0.8025, 0.2164, 0.802], ["O", 0.0132, 0.0305, 0.6031], ["Ca", 0.911, 0.1821, 0.7061], ["O", 0.7536, 0.0793, 0.7467], ["Ca", 0.0697, 0.6347, 0.8527], ["O", 0.946, 0.4085, 0.8666], ["O", 0.7348, 0.774, 0.8472], ["Ti", 0.8959, 0.6775, 0.7847], ["O", 0.5085, 0.5243, 0.9616], ["Ti", 0.7214, 0.6871, 0.6717], ["Ti", 0.5007, 0.6535, 0.6221], ["Ca", 0.3208, 0.9057, 0.7198], ["O", 0.0445, 0.5934, 0.6533], ["O", 0.1608, 0.2916, 0.7002], ["O", 0.3211, 0.1624, 0.6063], ["O", 0.3725, 0.6903, 0.964], ["Ti", 0.2969, 0.6026, 0.894], ["Ti", 0.1652, 0.9496, 0.8191], ["Ca", 0.0684, 0.7454, 0.6857], ["O", 0.3538, 0.661, 0.6032], ["O", 0.2735, 0.1672, 0.7387], ["O", 0.8468, 0.6393, 0.606], ["O", 0.5885, 0.5795, 0.6476], ["Ca", 0.4019, 0.1496, 0.7729], ["O", 0.5033, 0.8676, 0.7145], ["Ca", 0.0472, 0.3878, 0.9373], ["Ti", 0.1547, 0.0197, 0.9439], ["Ti", 0.7335, 0.111, 0.8316], ["O", 0.5384, 0.4504, 0.9093], ["O", 0.6008, 0.3365, 0.7441], ["O", 0.1819, 0.84, 0.606], ["Ti", 0.5152, 0.6838, 0.9479], ["O", 0.5305, 0.7646, 0.7662], ["Ca", 0.8483, 0.0159, 0.635], ["O", 0.1411, 0.3629, 0.7611], ["Ca", 0.3949, 0.477, 0.6835], ["O", 0.1859, 0.6393, 0.9146], ["Ca", 0.3244, 0.3405, 0.9326], ["O", 0.0762, 0.0563, 0.6511], ["O", 0.1607, 0.8486, 0.9624], ["O", 0.3493, 0.0272, 0.8157], ["Ca", 0.6468, 0.7744, 0.8052], ["O", 0.3823, 0.4699, 0.7316], ["Ti", 0.0791, 0.9829, 0.7482], ["O", 0.2173, 0.4145, 0.8991], ["O", 0.7263, 0.8529, 0.6697], ["Ca", 0.5352, 0.3713, 0.6283], ["Ca", 0.3496, 0.9932, 0.6322], ["O", 0.8635, 0.9656, 0.8077], ["O", 0.2886, 0.9427, 0.675], ["Ca", 0.6085, 0.5417, 0.7457], ["Ti", 0.8819, 0.9472, 0.8436], ["O", 0.9804, 0.5111, 0.9618], ["Ti", 0.6654, 0.4619, 0.932], ["O", 0.6724, 0.8339, 0.9612], ["O", 0.1699, 0.916, 0.9132], ["O", 0.9326, 0.8056, 0.7593], ["Ti", 0.7272, 0.2071, 0.6334], ["O", 0.5663, 0.0514, 0.6412], ["O", 0.478, 0.6999, 0.9121], ["O", 0.9965, 0.9716, 0.9641], ["O", 0.4813, 0.5026, 0.6021], ["O", 0.1945, 0.8744, 0.8564], ["Ca", 0.9419, 0.15, 0.7785], ["Ca", 0.3099, 0.6011, 0.7522], ["Ti", 0.5765, 0.9298, 0.7479], ["O", 0.8709, 0.1059, 0.8529], ["O", 0.861, 0.175, 0.9627], ["O", 0.123, 0.1309, 0.9208], ["Ti", 0.892, 0.5392, 0.6332], ["Ca", 0.3313, 0.846, 0.9385], ["O", 0.6335, 0.5644, 0.6995], ["Ti", 0.9865, 0.5425, 0.7345], ["O", 0.8016, 0.1464, 0.6058]]}, "definitions": "The barrier for holes is the channel's valence edge less the insulator's, and that for electrons is the insulator's conduction edge less the channel's. By our own rule, the glass's valence edge passes over one filled level for every 20 anions, which in oxides usually puts it 0.2 to 0.7 eV under the highest, and with nitrogen can put it further. Its conduction edge passes over up to as many empty levels that are spread over fewer than ten atoms.", "run_times": ["r²SCAN and HSE06 on the channel's crystal (4 atoms): 11 s on 16 vCPUs (Intel Xeon).", "melt, quench and vibrations of the glass with PET-MAD, 6 runs (108 atoms): 1,828 to 1,943 s each on 4 vCPUs (AMD EPYC).", "r²SCAN relaxation of the glass in the DFT code, 6 runs (108 atoms): 170 to 753 s each on 16 vCPUs (AMD EPYC, Intel Xeon).", "levels of the glass in the DFT code, once with HSE06 and twice with dielectric-dependent PBE0, 6 runs (108 atoms): 351 to 775 s each on 16 vCPUs (AMD EPYC, Intel Xeon).", "melt and quench of the insulator on the channel with PET-MAD, 10 runs (290 atoms): 640 to 1,522 s each on 16 vCPUs (AMD EPYC, Intel Xeon).", "r²SCAN relaxation of the stack in the DFT code, 10 runs (380 atoms): 439 to 1,402 s each on 16 vCPUs (Intel Xeon)."]}